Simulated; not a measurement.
{"formula": "LiLuSiO4", "space_group": "Pnma", "property": "spin–orbit splittings at the band edges", "method": {"name": "r²SCAN with spin–orbit coupling", "program": "dft", "known_error": "In our tests on 11 semiconductors with no atom heavier than tellurium, r²SCAN's split-off energies were typically 5% under the measured ones (in Carrier and Wei, arXiv:cond-mat/0403409), while its gaps are usually too narrow, and its spin splittings have had only one test against measurement (Sakano et al., arXiv:1205.3005)."}, "notes": ["The bands, and so the gap, were made self-consistent with spin–orbit coupling, with no atom moved.", "The crystal has an inversion, which with time reversal keeps every level twofold, so no band's spins are split.", "r²SCAN puts lutetium's filled 4f level too high, so it may form the valence top here or mix into it, where a real crystal's doesn't.", "The remaining notes are on the crystal's structure and ground state.", "The gap in r²SCAN is typically 20 to 30% too narrow, by our tests."], "structure": {"cell": {"a": 10.702, "b": 6.198, "c": 4.881}, "sites": [["Li", "4a", 0, 0, 0], ["Lu", "4c", 0.2232, 0.25, 0.4767], ["Si", "4c", 0.4129, 0.25, 0.9149], ["O", "4c", 0.0519, 0.25, 0.7158], ["O", "4c", 0.4037, 0.25, 0.2434], ["O", "8d", 0.1621, 0.545, 0.2714]], "relaxed_in": "r²SCAN", "starting_structure": "a guess, made by putting other elements into another crystal's structure, and relaxing or resizing it with learned potentials"}, "values": {"r²SCAN_gap_without_the_coupling_eV": 5.42, "r²SCAN_gap_with_the_coupling_eV": 5.32, "valence_top_at": "Γ", "conduction_bottom_at": "Γ", "valence_spin_splitting_meV": 0, "valence_spin_splitting_coefficient_α_eV_Å": 0, "conduction_spin_splitting_meV": 0, "conduction_spin_splitting_coefficient_α_eV_Å": 0}, "ground_state": {"method": "r²SCAN", "program": "dft", "energy_above_hull_meV_per_atom": 0, "magnetic_order": "none"}, "notes_on_the_results": {"notes": ["Without the coupling, neither edge is a threefold level that lies clear of the other bands, so no split-off energy is given."]}, "run_times": {"this_property": ["r²SCAN+SOC single point with band energies (28 atoms, 36 k-points, with a search for the band edges over many further k-points): 29 s on 16 vCPUs (Intel Xeon)."]}}